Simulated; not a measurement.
{"formula": "ZnTe", "space_group": "F-43m", "property": "the optical frequencies, with the atoms that move in each", "method": {"name": "lattice dynamics at Γ, starting from the crystal as relaxed in revPBE+D3", "program": "our DFT code", "run_in": "revPBE+D3", "as_run": ["Our DFT code calculated the vibrations at Γ by perturbation theory in revPBE+D3, for the relaxed crystal."], "in_general": "The harmonic frequencies at the zone centre of the primitive cell are calculated in the ground state's own method and magnetic order, for a metal or an insulator. They leave out the longitudinal shift, anharmonicity and the rest of the zone, so they can't show that a crystal is stable. Against 15 or more crystals' measurements, r²SCAN's and HSE06's highest frequency was typically 2 or 3% off, more if soft. Our DFT code gives the force constants, or VASP the forces on displaced atoms, from which our own scripts take them. The scripts impose the crystal's symmetry and the acoustic sum rule, and find the modes."}, "notes": ["Our DFT code calculated the vibrations at Γ by perturbation theory in revPBE+D3, for the relaxed crystal."], "structure": {"cell": {"a": 6.054}, "sites": [["Zn", "4a", 0, 0, 0], ["Te", "4c", 0.25, 0.25, 0.25]], "relaxed_in": "revPBE+D3", "starting_structure": "a measured one from the Crystallography Open Database"}, "values": {"lowest_optical_vibration_at_Γ_in_cm⁻¹": 187, "highest_vibration_at_Γ_without_the_longitudinal_shift_in_cm⁻¹": 187}, "notes_on_the_results": {"notes": ["Optical vibrations at Γ in cm⁻¹: 187 (×3). Its kinetic energy is 66% Zn and 34% Te. In a polar crystal these are the transverse frequencies.", "Each element's frequency in cm⁻¹, if one of its atoms moved in every primitive cell, all in step, with the other atoms held, as a root mean square over sites and directions: Zn 152 and Te 109. The root mean square of all the frequencies at Γ, with the three acoustic ones as zero, is 133 cm⁻¹."]}, "run_times": {"this_calculation": ["Our DFT code, revPBE+D3 DFPT Γ-point phonons with their ground state (2 atoms, 432 k-points): 4 s on 4 vCPUs (Intel Xeon)."]}}